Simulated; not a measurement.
{"conductor": "Ti (hcp)", "space_group": "P6_3/mmc (194)", "shape": "a free-standing wire along [10-10]", "atoms_in_the_bare_cut's_repeat": "Ti24", "nominal_diameter_nm_at_r²SCAN's_lattice": 1.02, "series": ["The wires of Ti (hcp) along [10-10]"], "about": "The ballistic conductance counts the channels that are open along the current, with the atoms at rest. It's the most that this perfect periodic structure could pass, with ideal contacts, and isn't a resistivity: a real line conducts far less once it's longer than a mean free path, and roughness can scatter its surface's states most.", "method": "Plane-wave PAW DFT in VASP, in r²SCAN, PBEsol and RPBE, at 450 eV, with the datasets Ti_pv, about 11 Å of vacuum and no dipole correction. The structure is r²SCAN's, and in PBEsol and RPBE it's scaled evenly to that method's own bulk volume, without being relaxed again. The self-consistent run, which gives the work function, has a Gaussian smearing of 0.06 eV, and k-points that span 60 Å or more. In its fixed potential we took the bands and their slopes at 39 k-points in r²SCAN, on a mesh that is 3 times as fine near the Fermi level. Our own script then continued each level linearly across its cell of that mesh, found the chemical potential at 300 K, and averaged the number of open channels over the electrons' energies. The bulk's values are calculated likewise, along the same direction. The nominal diameter and cross-section are those of a cylinder that holds the conductor's atoms at the bulk's mean volume for an atom. The excess energy is at 0 K, over as much of the bulk crystal as its atoms make. 1 fΩ m² is 10⁻¹⁵ Ω m², and one quantum is 77.5 µS.", "structure_found_by": "Of the round cuts of about this diameter through the crystal, we took the one that breaks the fewest bonds for its girth, by a count of bonds and not by DFT. It keeps r²SCAN's bulk lattice along its axis, in the shortest repeat. PBEsol relaxed all its atoms, both as cut and from a shaken start with no symmetry. The shaken one ended no lower, to within 8 meV, so r²SCAN then relaxed the other. Longer repeats and other packings weren't searched, so it needn't be the lowest form, and a real wire might reconstruct or break up. r²SCAN's relaxation has 0.1 eV of smearing, and k-points that span 80 Å or more. With those it also tried a start with parallel moments and one with mixed signs. The cell is 0.452 eV lower with moments, so it was relaxed again with them, and the other methods start from those. Each method's final run also started from larger moments, whose state is taken, with no further relaxation, if it's over 3 meV lower. r²SCAN was also searched again with its final run's settings, from parallel and mixed moments, and the lowest settled state is taken if it's over 3 meV lower, in that method alone and with no further relaxation. Another magnetic order may be lower still.", "tests": "Our sums gave free electrons' exact conductance within 1% in one, two and three dimensions, but they can miscount at a node or a small gap, usually upwards, unless the mesh there is very fine. Several metals' bulk conductances are within about 1% of those that a second code, our DFT code, gave by another method, and CoSi's and CuAl2's within 3%. A finer mesh moved most tested bulks' by at most about 1%. In six wires, of Cu, Ru, Mo, NiAl, CoSi and NbAs, a cutoff of 600 eV, 5 Å more vacuum or denser k-points in the self-consistent run moved r²SCAN's conductance by at most 1.3%, its excess energy by 0.2% and its work function by 0.09 eV (2%). Two other settings matter more. ", "lab_check": "The conductance hasn't been checked against measurements. The work functions missed our check, on 24 clean faces of ten elements, in films of 1.5 nm or more, against Derry, Kern and Worth's recommended values (as arXiv:1902.07811 quotes them). On average r²SCAN's were 0.28 eV (5.9%) off, PBEsol's 0.20 eV (4.2%) and RPBE's 0.41 eV (8.7%), mostly too low, where our mark was 5%. Their changes between faces were 38 to 43% off, against a mark of 35%, though about 89% had the right sign.", "doubts": ["Some of these results are doubtful; see the notes after them."], "results": {"r²SCAN": {"ballistic_conductance_along": {"[10-10]": {"in_quanta_of_2e2_over_h": 2.6, "per_area_of_the_cross_section_per_fOhm_m2": 0.246, "the_bulk's_per_fOhm_m2": 0.595, "over_the_bulk's": 0.414, "quanta_with_the_chemical_potential_shifted_by_eV": {"-0.2": 4.82, "-0.1": 3.37, "+0.1": 2.35, "+0.2": 2.28}, "percent_in_the_up_spin": 50, "conductivity_over_the_bulk's_if_all_states_had_one_lifetime": 0.235}}, "density_of_states_at_the_chemical_potential_per_eV_and_atom_of_the_conductor": 0.609, "the_bulk's_density_of_states": 0.801, "work_function_eV": 3.45, "excess_energy_eV_per_atom": 0.916, "excess_energy_per_nominal_surface_J_m2": 2.16, "moments_in_the_atoms'_spheres_muB": {"least": -1.26, "most": 1.26, "sum": 0.01}}, "PBEsol": {"lengths_scaled_by": 0.9885, "ballistic_conductance_along": {"[10-10]": {"in_quanta_of_2e2_over_h": 4.99, "per_area_of_the_cross_section_per_fOhm_m2": 0.485, "the_bulk's_per_fOhm_m2": 0.63, "over_the_bulk's": 0.769, "quanta_with_the_chemical_potential_shifted_by_eV": {"-0.2": 4.31, "-0.1": 5.56, "+0.1": 4.19, "+0.2": 3.76}, "percent_in_the_up_spin": 50, "conductivity_over_the_bulk's_if_all_states_had_one_lifetime": 0.335}}, "density_of_states_at_the_chemical_potential_per_eV_and_atom_of_the_conductor": 1.35, "the_bulk's_density_of_states": 0.924, "work_function_eV": 3.49, "excess_energy_eV_per_atom": 0.936, "excess_energy_per_nominal_surface_J_m2": 2.26, "moments_in_the_atoms'_spheres_muB": {"least": -0.67, "most": 0.67, "sum": 0.0}}, "RPBE": {"lengths_scaled_by": 1.0106, "ballistic_conductance_along": {"[10-10]": {"in_quanta_of_2e2_over_h": 4.06, "per_area_of_the_cross_section_per_fOhm_m2": 0.377, "the_bulk's_per_fOhm_m2": 0.601, "over_the_bulk's": 0.627, "quanta_with_the_chemical_potential_shifted_by_eV": {"-0.2": 4.84, "-0.1": 4.59, "+0.1": 3.72, "+0.2": 3.54}, "percent_in_the_up_spin": 50, "conductivity_over_the_bulk's_if_all_states_had_one_lifetime": 0.282}}, "density_of_states_at_the_chemical_potential_per_eV_and_atom_of_the_conductor": 1.22, "the_bulk's_density_of_states": 0.956, "work_function_eV": 3.31, "excess_energy_eV_per_atom": 0.816, "excess_energy_per_nominal_surface_J_m2": 1.89, "moments_in_the_atoms'_spheres_muB": {"least": -0.95, "most": 0.95, "sum": 0.0}}}, "agreement_on_the_conductance_per_area": {"[10-10]": {"range_across_methods_as_percent_of_their_mean": 65, "it_is": "below the bulk's in every method"}}, "inside_the_wire": {"about": "In r²SCAN. The shares of the conductance along [10-10] weigh each state by its projections on the atoms' spheres, which favour d orbitals.", "a_bond_joins_atoms_of_the_ideal_cut_within_A": 3.45, "percent_of_the_bulk's_bonds_lost": 27, "mean_change_in_a_bond's_length_percent": -2.1, "widest_distance_across_between_nuclei_A": 8.8, "percent_of_atoms_that_lost_a_bond": 75, "percent_of_the_conductance_on_those": 79}, "structure_in_r²SCAN": {"repeat_A": [[5.0848, 0.0, 0.0]], "currents'_directions": {"[10-10]": [1.0, 0.0, 0.0]}, "atoms_A": [["Ti", 3.31, 5.02, 9.964], ["Ti", 1.775, 5.03, 7.443], ["Ti", 4.314, 3.6, 7.525], ["Ti", 0.771, 6.45, 9.882], ["Ti", 0.773, 3.558, 9.887], ["Ti", 4.312, 6.492, 7.52], ["Ti", 1.765, 2.19, 7.458], ["Ti", 3.319, 7.86, 9.949], ["Ti", 3.326, 2.193, 9.972], ["Ti", 1.759, 7.857, 7.435], ["Ti", 3.406, 5.036, 5.259], ["Ti", 1.679, 5.014, 12.148], ["Ti", 4.251, 3.715, 12.176], ["Ti", 0.833, 6.335, 5.231], ["Ti", 0.841, 3.658, 5.26], ["Ti", 4.244, 6.392, 12.147], ["Ti", 1.551, 2.186, 12.055], ["Ti", 3.534, 7.864, 5.352], ["Ti", 3.505, 2.224, 5.345], ["Ti", 1.58, 7.826, 12.062], ["Ti", 4.14, 0.897, 7.727], ["Ti", 0.944, 9.153, 9.68], ["Ti", 0.978, 0.858, 9.656], ["Ti", 4.107, 9.192, 7.751]], "their_moments_muB": [0.09, -0.09, -0.12, 0.12, 0.03, -0.03, -0.23, 0.23, 0.44, -0.44, 0.12, -0.12, -0.81, 0.81, 0.28, -0.28, 1.25, -1.25, -1.26, 1.26, 1.03, -1.03, -1.03, 1.03]}, "notes_on_the_results": {"doubts": ["It has moments in r²SCAN, unlike the bulk in these runs. r²SCAN tends to overestimate a metal's moments, so they may be too large or spurious.", "In r²SCAN a start from larger moments didn't settle or gave no result."]}, "run_times": ["r²SCAN relaxation of a bulk crystal, in VASP, 2 runs (2 atoms): 20 to 37 s each on 16 vCPUs (Intel Xeon).", "r²SCAN bands of a bulk crystal, in VASP (2 atoms): 178 s on 16 vCPUs (AMD EPYC).", "PBEsol relaxation of a bulk crystal, in VASP, 2 runs (2 atoms): 11 to 24 s each on 16 vCPUs (AMD EPYC, Intel Xeon).", "PBEsol bands of a bulk crystal, in VASP (2 atoms): 70 s on 16 vCPUs (AMD EPYC).", "RPBE relaxation of a bulk crystal, in VASP, 2 runs (2 atoms): 8 to 22 s each on 16 vCPUs (AMD EPYC, Intel Xeon).", "RPBE bands of a bulk crystal, in VASP (2 atoms): 111 s on 16 vCPUs (Intel Xeon).", "PBEsol relaxation of a wire, in VASP, 2 runs (24 atoms): 501 to 768 s each on 32 vCPUs (AMD EPYC).", "r²SCAN relaxation of a wire, in VASP, 2 runs (24 atoms): 731 to 1,224 s each on 32 vCPUs (AMD EPYC).", "r²SCAN single point of a wire, in VASP, 4 runs (24 atoms): 927 to 4,616 s each on 32 vCPUs (AMD EPYC, Intel Xeon).", "r²SCAN relaxation of a wire, in VASP, which ended unfinished, 2 runs (24 atoms): 1,884 to 4,386 s each on 32 vCPUs (AMD EPYC).", "r²SCAN bands of a wire, in VASP (24 atoms): 3,984 s on 32 vCPUs (AMD EPYC).", "single point or bands in VASP, with no result: 18,756 s on 32 vCPUs (AMD EPYC).", "r²SCAN single point of a bulk crystal, in VASP (2 atoms): 84 s on 16 vCPUs (Intel Xeon).", "PBEsol bands of a wire, in VASP (24 atoms): 2,055 s on 32 vCPUs (AMD EPYC).", "PBEsol single point of a wire, in VASP (24 atoms): 692 s on 32 vCPUs (Intel Xeon).", "PBEsol single point of a bulk crystal, in VASP (2 atoms): 43 s on 16 vCPUs (Intel Xeon).", "RPBE bands of a wire, in VASP (24 atoms): 2,713 s on 32 vCPUs (AMD EPYC).", "RPBE single point of a wire, in VASP (24 atoms): 580 s on 32 vCPUs (AMD EPYC).", "RPBE single point of a bulk crystal, in VASP (2 atoms): 57 s on 16 vCPUs (AMD EPYC)."]}